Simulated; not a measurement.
{"formula": "Na3PS4", "space_group": "P-42_1c", "property": "the optical frequencies, with the atoms that move in each", "method": {"name": "lattice dynamics at Γ, starting from the crystal as relaxed in r²SCAN+D4", "program": "our DFT code", "run_in": "r²SCAN+D4", "as_run": ["Our DFT code calculated the vibrations at Γ from displacements in r²SCAN+D4, for the relaxed crystal."], "in_general": "The harmonic frequencies at the zone centre of the primitive cell are calculated in the ground state's own method and magnetic order, for a metal or an insulator. They leave out the longitudinal shift, anharmonicity and the rest of the zone, so they can't show that a crystal is stable. Against 15 or more crystals' measurements, r²SCAN's and HSE06's highest frequency was typically 2 or 3% off, more if soft. Our DFT code gives the force constants, or VASP the forces on displaced atoms, from which our own scripts take them. The scripts impose the crystal's symmetry and the acoustic sum rule, and find the modes."}, "notes": ["Our DFT code calculated the vibrations at Γ from displacements in r²SCAN+D4, for the relaxed crystal."], "values": {"lowest_optical_vibration_at_Γ_in_cm⁻¹": 30, "highest_vibration_at_Γ_without_the_longitudinal_shift_in_cm⁻¹": 562}, "structure": {"cell": {"a": 6.883, "c": 7.064}, "sites": [["Na", "2a", 0, 0, 0], ["Na", "4d", 0, 0.5, 0.0809], ["P", "2b", 0, 0, 0.5], ["S", "8e", 0.1522, 0.1922, 0.3338]], "relaxed_in": "r²SCAN+D4", "starting_structure": "a measured one from the Crystallography Open Database"}, "notes_on_the_results": {"notes": ["Optical vibrations at Γ in cm⁻¹, each with the element that has the largest share of its kinetic energy: 30 (×2, 66% Na), 79 (86% Na), 82 (×2, 72% Na), 100 (84% Na), 101 (×2, 56% S), 102 (56% S), 120 (×2, 60% S), 127 (56% S), 134 (×2, 63% S), 149 (88% S), 159 (×2, 87% Na), 159 (90% Na), 165 (×2, 76% Na), 176 (82% Na), 181 (54% Na), 182 (79% Na), 204 (×2, 73% Na), 208 (×2, 75% Na), 213 (98% S), 214 (99% S), 230 (99% S), 230 (98% S), 272 (88% S), 273 (83% S), 286 (×2, 86% S), 286 (×2, 81% S), 412 (100% S), 413 (100% S), 528 (62% P), 529 (×2, 62% P), 561 (65% P), 562 (×2, 65% P). In a polar crystal these are the transverse frequencies.", "Each element's frequency in cm⁻¹, if one of its atoms moved in every primitive cell, all in step, with the other atoms held, as a root mean square over sites and directions: Na 151, P 450 and S 269. The root mean square of all the frequencies at Γ, with the three acoustic ones as zero, is 265 cm⁻¹."]}, "run_times": {"this_calculation": ["Our DFT code, r²SCAN+D4 finite-difference Γ-point phonons with their ground state (16 atoms, 48 k-points): 68 s on 16 vCPUs (Intel Xeon)."]}}